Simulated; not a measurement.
{"formula": "V2C", "space_group": "Pbcn", "property": "formation and cohesive energy", "units": {"formation energy": "eV per atom", "cohesive energy": "eV per atom"}, "notes": ["The measured volume is a single paper's, mostly at room temperature, and other papers' can differ from it by 1 or 2%.", "These energies are for 0 K, without zero-point motion, and without spin–orbit coupling unless their method names it.", "The starting structure is a measured one from the Crystallography Open Database, with 12 atoms in the primitive cell.", "A method without structure_from relaxed the crystal itself. Its time sums all of its runs on this crystal, with any search of magnetic orders. A method with structure_from starts from that ground state, whose runs its time leaves out, and so does one with relaxed_again_from, which then relaxes the crystal by its own method. Runs on elements and free atoms, which many crystals share, are mostly left out too. Machines differ, so like runs' times can differ severalfold. K-points are counted before symmetry."], "calculated": {"the local density approximation": [{"method": "LDA", "program": "our DFT code", "notes": ["Its PAW files were made for PBE, and in tests two programs' LDA formation energies typically differed by 0.01 eV per atom, and by 0.02 in oxides."], "values": {"formation energy": -0.543}, "volume_above_measured_percent": -5.6, "vCPU_hours": 0.27, "longest_run": "Our DFT code, LDA single point (12 atoms, 280 k-points, spin-polarised, light settings): 37 s on 4 vCPUs (AMD EPYC)"}], "GGAs": [{"method": "BLYP", "program": "our DFT code", "values": {"formation energy": -0.444}, "volume_above_measured_percent": 2.7, "vCPU_hours": 0.3, "longest_run": "Our DFT code, BLYP single point (12 atoms, 240 k-points, spin-polarised, light settings): 38 s on 4 vCPUs (AMD EPYC)"}, {"method": "PBE", "program": "our DFT code", "values": {"formation energy": -0.492}, "volume_above_measured_percent": -0.6, "vCPU_hours": 0.2, "longest_run": "Our DFT code, PBE single point (12 atoms, 240 k-points, spin-polarised, light settings): 27 s on 4 vCPUs (AMD EPYC)"}, {"method": "PBEsol", "program": "our DFT code", "values": {"formation energy": -0.542}, "volume_above_measured_percent": -3.4, "vCPU_hours": 0.25, "longest_run": "Our DFT code, PBEsol single point (12 atoms, 252 k-points, spin-polarised, light settings): 32 s on 4 vCPUs (AMD EPYC)"}, {"method": "revPBE", "program": "our DFT code", "values": {"formation energy": -0.474}, "volume_above_measured_percent": 0.7, "vCPU_hours": 0.21, "longest_run": "Our DFT code, revPBE single point (12 atoms, 240 k-points, spin-polarised, light settings): 20 s on 4 vCPUs (AMD EPYC)"}, {"method": "RPBE", "program": "our DFT code", "values": {"formation energy": -0.468}, "volume_above_measured_percent": 1.2, "vCPU_hours": 0.22, "longest_run": "Our DFT code, RPBE single point (12 atoms, 240 k-points, spin-polarised, light settings): 18 s on 4 vCPUs (AMD EPYC)"}], "GGAs with dispersion forces": [{"method": "BEEF-vdW", "program": "VASP 6.6.1", "values": {"formation energy": -0.454}, "volume_above_measured_percent": -0.4}, {"method": "optB86b-vdW", "program": "VASP 6.6.1", "values": {"formation energy": -0.532}, "volume_above_measured_percent": -1.9}, {"method": "optB88-vdW", "program": "VASP 6.6.1", "values": {"formation energy": -0.516}, "volume_above_measured_percent": -0.8}, {"method": "PBE+D3", "program": "our DFT code", "values": {"formation energy": -0.496}, "volume_above_measured_percent": -3.7, "vCPU_hours": 0.21, "longest_run": "Our DFT code, PBE+D3 single point (12 atoms, 252 k-points, spin-polarised, light settings): 34 s on 4 vCPUs (AMD EPYC)"}, {"method": "rev-vdW-DF2", "program": "VASP 6.6.1", "values": {"formation energy": -0.527}, "volume_above_measured_percent": -1.8}, {"method": "revPBE+D3", "program": "our DFT code", "values": {"formation energy": -0.488}, "volume_above_measured_percent": -5.3, "vCPU_hours": 0.22, "longest_run": "Our DFT code, revPBE+D3 single point (12 atoms, 280 k-points, spin-polarised, light settings): 33 s on 4 vCPUs (AMD EPYC)"}, {"method": "rVV10", "program": "VASP 6.6.1", "values": {"formation energy": -0.414}, "volume_above_measured_percent": 0.8}, {"method": "vdW-DF-cx", "program": "VASP 6.6.1", "values": {"formation energy": -0.55}, "volume_above_measured_percent": -2.7}, {"method": "vdW-DF2", "program": "VASP 6.6.1", "values": {"formation energy": -0.372}, "volume_above_measured_percent": 4.4}, {"method": "vdW-DF3-opt2", "program": "VASP 6.6.1", "values": {"formation energy": -0.529}, "volume_above_measured_percent": -2.1}], "meta-GGAs": [{"method": "LAK", "program": "VASP 6.6.1", "values": {"formation energy": -0.468}, "volume_above_measured_percent": 0.5, "notes_on_the_results": {"notes": ["Its formation energy is from bcc V (space group Im-3m, antiferromagnetic in LAK, unlike the real metal) and graphite (space group P6_3/mmc)."]}}, {"method": "MS2", "program": "VASP 6.6.1", "values": {"formation energy": -0.503}, "volume_above_measured_percent": -2.3}, {"method": "OFR2", "program": "VASP 6.6.1", "notes": ["In our tests this functional took one or more elements, which it isn't run on, to energies that seem too low by over 0.1 eV per atom. A compound could do the same."], "values": {"formation energy": -0.567}, "volume_above_measured_percent": -2.2}, {"method": "revTPSS", "program": "VASP 6.6.1", "notes": ["In our tests this functional took one or more elements, which it isn't run on, to energies that seem too low by over 0.1 eV per atom. A compound could do the same."], "values": {"formation energy": -0.545}, "volume_above_measured_percent": -2.4}, {"method": "r²SCAN", "program": "our DFT code", "values": {"formation energy": -0.563, "cohesive energy": 6.22}, "volume_above_measured_percent": -1.8, "vCPU_hours": 0.44, "longest_run": "Our DFT code, r²SCAN single point (12 atoms, 252 k-points, spin-polarised, light settings): 41 s on 4 vCPUs (Intel Xeon)"}, {"method": "r²SCAN", "program": "VASP 6.6.1", "values": {"formation energy": -0.565, "cohesive energy": 6.2}, "volume_above_measured_percent": -1.7}, {"method": "r²SCAN+D3", "program": "our DFT code", "values": {"formation energy": -0.563}, "volume_above_measured_percent": -3.2, "vCPU_hours": 0.4, "longest_run": "Our DFT code, r²SCAN+D3 single point (12 atoms, 252 k-points, spin-polarised, light settings): 53 s on 4 vCPUs (AMD EPYC)"}, {"method": "r²SCAN+D4", "program": "our DFT code", "values": {"formation energy": -0.582}, "volume_above_measured_percent": -2.4, "vCPU_hours": 0.37, "longest_run": "Our DFT code, r²SCAN+D4 single point (12 atoms, 252 k-points, spin-polarised, light settings): 46 s on 4 vCPUs (AMD EPYC)"}, {"method": "r²SCAN+rVV10", "program": "our DFT code", "values": {"formation energy": -0.577, "cohesive energy": 6.44}, "volume_above_measured_percent": -2.3, "vCPU_hours": 0.39, "longest_run": "Our DFT code, r²SCAN+rVV10 single point (12 atoms, 252 k-points, light settings): 15 s on 4 vCPUs (AMD EPYC)"}, {"method": "SCAN", "program": "VASP 6.6.1", "values": {"formation energy": -0.565}, "volume_above_measured_percent": -2.5, "notes_on_the_results": {"notes": ["Its formation energy is from bcc V (space group Im-3m, ferromagnetic in SCAN, unlike the real metal) and graphite (space group P6_3/mmc)."]}}], "hybrid functionals": [{"method": "HSE06", "program": "our DFT code", "values": {"formation energy": -0.611}, "volume_above_measured_percent": -4.1, "vCPU_hours": 3.2, "longest_run": "Our DFT code, HSE06 relaxation (12 atoms, 108 k-points, 7 steps): 5.5 min on 16 vCPUs (AMD EPYC)", "notes_on_the_results": {"notes": ["Its formation energy is from bcc V (space group Im-3m, ferromagnetic in the lowest state that our search found in HSE06, unlike the real metal; the moments lower it by about 35 meV per atom) and graphite (space group P6_3/mmc)."]}}, {"method": "HSE06+D3", "program": "our DFT code", "values": {"formation energy": -0.614}, "volume_above_measured_percent": -7.6, "vCPU_hours": 3.3, "longest_run": "Our DFT code, HSE06+D3 relaxation (12 atoms, 108 k-points, 6 steps): 4.9 min on 16 vCPUs (AMD EPYC)", "notes_on_the_results": {"notes": ["Its formation energy is from bcc V (space group Im-3m, ferromagnetic in the lowest state that our search found in HSE06+D3, unlike the real metal; the moments lower it by about 35 meV per atom) and graphite (space group P6_3/mmc)."]}}, {"method": "HSEsol", "program": "our DFT code", "values": {"formation energy": -0.648}, "volume_above_measured_percent": -5.9, "vCPU_hours": 5.5, "longest_run": "Our DFT code, HSEsol relaxation (12 atoms, 108 k-points, 6 steps): 11 min on 16 vCPUs (Intel Xeon)", "notes_on_the_results": {"notes": ["Its formation energy is from bcc V (space group Im-3m, ferromagnetic in the lowest state that our search found in HSEsol, unlike the real metal) and graphite (space group P6_3/mmc)."]}}, {"method": "PBE0", "program": "our DFT code", "values": {"formation energy": -0.622}, "volume_above_measured_percent": -4.3, "vCPU_hours": 5.3, "longest_run": "Our DFT code, PBE0 single point (12 atoms, 108 k-points, spin-polarised): 8.9 min on 16 vCPUs (AMD EPYC)", "notes_on_the_results": {"notes": ["Its formation energy is from bcc V (space group Im-3m, ferromagnetic in the lowest state that our search found in PBE0, unlike the real metal) and graphite (space group P6_3/mmc)."]}}, {"method": "r²SCAN0", "program": "our DFT code", "values": {"formation energy": -0.63}, "volume_above_measured_percent": -4.6, "vCPU_hours": 8.4, "longest_run": "Our DFT code, r²SCAN0 single point (12 atoms, 108 k-points, spin-polarised): 14 min on 16 vCPUs (AMD EPYC)", "notes_on_the_results": {"notes": ["Its formation energy is from bcc V (space group Im-3m, ferromagnetic in the lowest state that our search found in r²SCAN0, unlike the real metal) and graphite (space group P6_3/mmc)."]}}]}, "without_a_value": [{"methods": ["AM05 in VASP"], "why": "It ran, and gave no value of this that we count. Its report says: Elemental C couldn't be calculated in AM05, so there is no formation energy."}, {"methods": ["PBE+U in our DFT code"], "why": "Our set-up doesn't run it: PBE+U's Hubbard U and elements' energies were fitted to oxides, and don't hold in an alloy."}]}